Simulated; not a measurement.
{"formula": "Hf2Pd2AlSb", "space_group": "I-42d", "property": "doping limits", "method": {"name": "r²SCAN supercells of the charged native defects, at one k-point, corrected for their size, and set against HSE06's band edges", "program": "VASP 6.6.1, with our DFT code for the band edges and the permittivity, and pydefect 0.10.1 for the correction", "known_error": "Where two crystals' limits differed by 0.75 eV or more, the one with the lower value had reached the higher measured carrier density in 26 of 26 p-type pairs, mostly against three oxides, and 36 of 47 n-type ones, and in wide gaps the limits can be too hopeful by 0.7 eV or more."}, "notes": ["A limit is the Fermi level at which the first of these native defects costs nothing, and says nothing of whether a dopant dissolves or is shallow.", "The remaining notes are on the crystal's structure and ground state.", "In an intermetallic compound, boride, carbide or silicide of a transition metal, the gap in r²SCAN can be too wide as well as too narrow."], "structure": {"cell": {"a": 6.245, "c": 12.492}, "sites": [["Hf", "8c", 0, 0, 0.2449], ["Pd", "8d", 0.2425, 0.25, 0.125], ["Al", "4a", 0, 0, 0], ["Sb", "4b", 0, 0, 0.5]], "relaxed_in": "r²SCAN", "starting_structure": "a calculated one from the Open Quantum Materials Database"}, "values": {"host_band_gap_eV": 0.69, "p_type_limit_above_valence_band_eV": 0.39, "n_type_limit_below_conduction_band_eV": -0.25, "growth_for_these_limits": "the best for each doping"}, "ground_state": {"method": "r²SCAN", "program": "our DFT code", "energy_above_hull_meV_per_atom": 0, "magnetic_order": "none"}, "notes_on_the_results": {"notes": ["The limits are from vacancies of Hf, Pd, Al and Sb; interstitial Hf, Pd, Al and Sb; the antisites Hf on Pd, Hf on Al, Hf on Sb, Pd on Hf, Pd on Al, Pd on Sb, Al on Hf, Al on Pd, Al on Sb, Sb on Hf, Sb on Pd and Sb on Al. Net charges are in brackets, with any spin. The elements' usual charges are no guide here, so each is taken with its electrons paired at growing charges of both signs, up to one that is too great for it, and beyond 4 only as far as its ions' full charges lead. Unpaired electrons are tried where one of those states has a level for them. A listed state needn't be the defect's stable one anywhere in the gap, and at a high charge may include carriers that the host traps beside it. A defect that rebuilds its bonds in a way that wasn't calculated may cost less, which would make a limit too hopeful. The supercell has 60 atoms, and its images lie 11.7 Å apart. There, at one mean-value k-point, away from Γ, VASP relaxed 233 defect structures with PBEsol, and then, with r²SCAN, each defect's best at each charge that it held. A relaxation stops, often at its first step in the second functional, once it is predicted to gain under 4 meV more in the first or 8 meV in the second, and that gain is counted. One that runs out of steps may have up to 50 meV left. The size correction (after Kumagai and Oba) uses a static permittivity of 22 to 23 by axis.", "Aligned by the mean electrostatic potential, HSE06's valence-band top lies 0.12 eV below r²SCAN's, and its conduction-band bottom 0.02 eV below r²SCAN's, whose gap is 0.59 eV with the supercell's settings. These values leave out spin–orbit coupling, which narrows the ground state's gap by 0.02 eV. The chemical potentials are bounded by the crystal's competing phases, calculated in our DFT code with r²SCAN at 0 K. Any lower form of its own formula is ignored.", "p-type limit: 0.39 eV, counted from the valence-band top into the gap. With the Fermi level there, Sb on Al (2+) costs nothing. This is in the growth that favours p-type doping most, with chemical potentials, counted from the elements at 0 K, of −0.46 eV for Hf, −1.05 eV for Pd, −0.81 eV for Al and −0.79 eV for Sb, in equilibrium with solid HfSb from the Materials Project, solid PdAl from the Materials Project and solid HfPdAl (structure by analogy). The limit depends on how stable solid HfPdAl really is, for which only a predicted structure was used.", "In that growth, with the Fermi level at the valence-band top, the formation energies, in the order in which the donors would pin it, are −0.79 eV for Sb on Al (2+), 1.49 eV for interstitial Hf (4+), 1.18 eV for interstitial Al (3+), 0.85 eV for interstitial Pd (2+), 1.44 eV for interstitial Pd (3+, spin 1/2), 1.45 eV for interstitial Hf (3+, spin 1/2), 1.97 eV for interstitial Pd (4+), 2.39 eV for Al on Pd (3+), 3.26 eV for Sb on Pd (4+, spin 1/2), 1.64 eV for interstitial Hf (2+, spin 1), 2.45 eV for Hf on Al (3+, spin 1), 0.83 eV for interstitial Pd (+, spin 1/2), 2.73 eV for Pd on Al (3+), 4.57 eV for Hf on Sb (5+), 2.82 eV for Sb on Pd (3+), 2.90 eV for the Al vacancy (3+), 3.93 eV for Hf on Sb (4+, spin 1/2), 3.00 eV for interstitial Sb (3+), 4.12 eV for Pd on Hf (4+), 2.15 eV for Hf on Al (2+, spin 1/2), 3.30 eV for Sb on Hf (3+), 3.44 eV for Hf on Sb (3+, spin 1), 4.71 eV for the Hf vacancy (4+), 2.42 eV for Pd on Al (2+, spin 1/2), 2.50 eV for Al on Pd (2+, spin 1/2), 3.76 eV for Pd on Hf (3+, spin 1/2), 5.13 eV for Hf on Pd (4+), 4.21 eV for the Hf vacancy (3+, spin 1/2), 2.96 eV for the Al vacancy (2+, spin 1/2), 2.96 eV for Sb on Hf (2+, spin 1/2), 4.49 eV for Hf on Pd (3+, spin 3/2), 2.99 eV for Sb on Pd (2+, spin 1/2), 3.10 eV for Hf on Sb (2+, spin 3/2), 3.27 eV for interstitial Sb (2+, spin 1/2), 3.60 eV for Pd on Hf (2+), 1.95 eV for Hf on Al (+), 4.11 eV for the Hf vacancy (2+, spin 1), 2.22 eV for Al on Hf (+), 4.44 eV for Hf on Pd (2+), 2.28 eV for Pd on Al (+, spin 1), 2.64 eV for Pd on Sb (+), 2.78 eV for Sb on Hf (+), 2.97 eV for Al on Pd (+), 3.01 eV for Hf on Sb (+, spin 1), 3.16 eV for the Al vacancy (+, spin 1), 3.20 eV for the Sb vacancy (+), 3.25 eV for Sb on Pd (+), 3.50 eV for Pd on Hf (+, spin 3/2), 3.67 eV for interstitial Sb (+) and 3.94 eV for the Hf vacancy (+, spin 1/2). Where a defect costs more at a greater charge, by these energies it never takes that charge with the Fermi level in the gap. Sb on Al (2+) has 4 Pd at 2.71 Å and 6 Hf at 3.12 to 3.20 Å, where Al had 4 Pd at 2.68 Å and 6 Hf at 3.06 to 3.12 Å.", "n-type limit: −0.25 eV, counted from the conduction-band bottom into the gap, and so inside the band. Only with the Fermi level there would Al on Sb (2−) cost nothing. By HSE06's edges that is too near the edge to tell whether n-type doping is hindered. This is in the growth that favours n-type doping most, with chemical potentials, counted from the elements at 0 K, of −0.49 eV for Hf, −1.01 eV for Pd, −0.84 eV for Al and −0.76 eV for Sb, in equilibrium with solid HfSb from the Materials Project, solid PdAl from the Materials Project and solid HfPd₃ from the Materials Project.", "In that growth, with the Fermi level at the conduction-band bottom, the formation energies, in the order in which the acceptors would pin it, are 0.49 eV for Al on Sb (2−), 1.72 eV for Pd on Al (3−), 2.87 eV for Pd on Sb (4−, spin 1/2), 2.95 eV for the Hf vacancy (4−), 2.53 eV for Pd on Sb (3−, spin 1), 1.71 eV for Pd on Al (2−, spin 1/2), 3.54 eV for Pd on Hf (4−), 2.89 eV for the Hf vacancy (3−, spin 1/2), 3.36 eV for Pd on Hf (3−, spin 1/2), 2.42 eV for Pd on Sb (2−, spin 3/2), 3.71 eV for the Al vacancy (3−), 4.07 eV for the Sb vacancy (3−, spin 1), 3.00 eV for the Hf vacancy (2−), 6.25 eV for Hf on Pd (4−), 1.58 eV for Al on Hf (−), 3.34 eV for Pd on Hf (2−, spin 1), 5.06 eV for Hf on Pd (3−, spin 3/2), 3.48 eV for the Al vacancy (2−, spin 1/2), 1.82 eV for Pd on Al (−, spin 1), 3.73 eV for the Sb vacancy (2−, spin 1/2), 2.44 eV for Sb on Hf (−), 4.90 eV for Hf on Pd (2−, spin 1), 2.54 eV for Pd on Sb (−, spin 1), 2.77 eV for Hf on Sb (−), 3.43 eV for the Al vacancy (−, spin 1), 3.45 eV for Pd on Hf (−, spin 3/2), 3.45 eV for the Hf vacancy (−, spin 1/2), 3.58 eV for the Sb vacancy (−), 4.77 eV for Hf on Pd (−, spin 3/2) and 5.55 eV for interstitial Sb (−). Where a defect costs more at a greater charge, by these energies it never takes that charge with the Fermi level in the gap. Al on Sb (2−) has 4 Pd at 2.70 Å and 6 Hf at 3.06 to 3.12 Å, where Sb had 4 Pd at 2.73 Å and 6 Hf at 3.12 to 3.19 Å.", "The Pd vacancy (2+), the Pd vacancy (+), the Sb vacancy (3+), the Sb vacancy (2+), Hf on Al (4+), Hf on Sb (7+), Hf on Sb (6+), Pd on Sb (3+), Pd on Sb (2+), Al on Hf (3+), Al on Hf (2+), Al on Sb (2+), Al on Sb (+), Sb on Al (4+) and Sb on Al (3+) are left out, since each doesn't hold that charge here, and takes electrons from the valence band or from distant atoms. Interstitial Hf (+), interstitial Al (+), the Pd vacancy (2−), the Pd vacancy (−), interstitial Hf (2−), interstitial Hf (−), interstitial Pd (2−), interstitial Pd (−), interstitial Al (−), interstitial Sb (3−), interstitial Sb (2−), Hf on Al (−), Hf on Sb (3−), Hf on Sb (2−), Al on Hf (3−), Al on Hf (2−), Al on Pd (−), Al on Pd (3−), Al on Pd (2−), Al on Sb (4−), Al on Sb (3−), Sb on Hf (3−), Sb on Hf (2−), Sb on Pd (−), Sb on Al (2−) and Sb on Al (−) are left out, since each doesn't hold that charge here, and gives electrons to the conduction band or to distant atoms. Whether a defect holds a charge was tested only in PBEsol or r²SCAN, so a state that is left out might be held with the Fermi level between r²SCAN's band edge and HSE06's. A hole or an electron in a wide orbital that is made of a band's own states is taken to move with that band's edge from r²SCAN to HSE06. The formation energies above include that change, which is 0.60 eV for the Hf vacancy (2+, spin 1), 0.72 eV for the Hf vacancy (4+), 0.60 eV for the Hf vacancy (3+, spin 1/2), 0.48 eV for the Hf vacancy (+, spin 1/2), 0.48 eV for interstitial Pd (4+), 0.36 eV for interstitial Pd (3+, spin 1/2), −0.04 eV for interstitial Sb (+), −0.02 eV for interstitial Sb (2+, spin 1/2), 0.24 eV for Hf on Pd (4+), 0.24 eV for Hf on Al (3+, spin 1), 0.12 eV for Hf on Al (2+, spin 1/2), 0.24 eV for Hf on Sb (+, spin 1), 0.48 eV for Hf on Sb (3+, spin 1), 0.72 eV for Hf on Sb (5+), 0.36 eV for Hf on Sb (2+, spin 3/2), 0.60 eV for Hf on Sb (4+, spin 1/2), 0.24 eV for Pd on Hf (2+), 0.48 eV for Pd on Hf (4+), 0.36 eV for Pd on Hf (3+, spin 1/2), 0.24 eV for Pd on Al (+, spin 1), 0.48 eV for Pd on Al (3+), 0.36 eV for Pd on Al (2+, spin 1/2), 0.24 eV for Al on Hf (+), −0.04 eV for Al on Pd (+), 0.24 eV for Sb on Hf (+), 0.48 eV for Sb on Hf (3+), 0.36 eV for Sb on Hf (2+, spin 1/2), 0.12 eV for Sb on Pd (4+, spin 1/2), 0.24 eV for the Hf vacancy (−, spin 1/2), −0.04 eV for the Al vacancy (3−), −0.04 eV for the Al vacancy (2−, spin 1/2), −0.04 eV for the Sb vacancy (−), −0.08 eV for the Sb vacancy (3−, spin 1), −0.06 eV for the Sb vacancy (2−, spin 1/2), −0.04 eV for Hf on Pd (2−, spin 1), −0.04 eV for Hf on Pd (4−), −0.02 eV for Hf on Pd (−, spin 3/2), −0.06 eV for Hf on Pd (3−, spin 3/2) and −0.02 eV for Pd on Sb (4−, spin 1/2)."]}, "run_times": {"this_property": ["Our DFT code, r²SCAN single point (12 atoms, 36 k-points): 18 s on 4 vCPUs (Intel Xeon).", "Our DFT code, HSE06 single point with band energies (12 atoms, 75 k-points, bands at 5 k-points): 4.8 min on 16 vCPUs (Intel Xeon).", "Our DFT code, r²SCAN single point with band energies (12 atoms, 75 k-points, bands at 4 k-points): 27 s on 4 vCPUs (Intel Xeon).", "Our DFT code, r²SCAN DFPT Γ-point phonons, permittivity and Born charges with their ground state (12 atoms, 147 k-points, further k-points of its own for the field's response): 4.9 min on 16 vCPUs (Intel Xeon).", "pydefect, finite-size charge corrections, 346 runs: 2 to 3 s each on 4 vCPUs, summing to 12 min.", "Its runs, timed or not, include those on the perfect crystal, and any on an element, but not those behind its hull of competing phases."]}}